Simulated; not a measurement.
{"formula": "Na4Ce3PuS8", "space_group": "R-3m", "property": "orbital make-up of the electronic states", "method": {"name": "r²SCAN, with Löwdin's projections of the states", "program": "our DFT code", "known_error": "In our tests on 61 crystals, our DFT code and VASP agreed within 0.05 eV on a centre and 1 point on a share nine times in ten, but another choice of orbitals often changes a share by 10 to 60% of itself, and typically moves a centre by 0.1 eV, or by 0.3 for an early metal's d and 0.7 for a metal's p."}, "notes": ["Our DFT code projects the states on free atoms' orbitals, made orthogonal by Löwdin's method, and our own script averages over energy, so counts and shares are approximate.", "A shell's centre is the mean energy of the middle 80% of its filled states, over all its element's atoms, and its marks are the means around their 10% and 90% points. Its count includes its share of the bonds, so a formally empty shell has one too.", "In reality the 5f states of Pu are much changed by spin–orbit coupling and by correlation, which are left out, so their figures are only a rough guide.", "The shares of the highest filled and the lowest empty state are means over any states that are degenerate with them. Those within 0.3 eV can differ, since a flatter band nearby can outweigh that state.", "The rest of the states lies in shells that aren't named, such as most elements' outer s, or in no orbital, as between the atoms. Most metals' empty p shells aren't projected on, so their neighbours' counts and shares take in part of that weight.", "The d shells of Ce and Pu are wide enough to take in part of the neighbours' states, so their weight in the filled states can be too high.", "These states are calculated without spin–orbit coupling, which would split Ce 4f.", "The remaining notes are on the crystal's structure and ground state.", "r²SCAN leaves the 4f electron of trivalent Ce at the Fermi level, which can make an insulator a metal. A partly filled 4f shell has several states in r²SCAN, and a calculation can end in one that is up to 0.1 eV per atom above the lowest.", "A partly filled 5f shell has several states in r²SCAN, and a calculation can end in one that is up to 0.1 eV per atom above the lowest, with another gap and another ranking of the magnetic orders.", "r²SCAN puts the filled 5f levels of plutonium too high and the empty ones too low, so the real gap may be much wider than r²SCAN's.", "r²SCAN can choose the wrong magnetic order, or give one to a crystal that really has none."], "caution": "The crystal's structure or ground state is in some doubt; see the notes after the results.", "values": {"filled_shells": {"Ce 5d": {"electrons_per_atom": 1.7, "centre_eV": null, "lower_mark_eV": null, "upper_mark_eV": -2.8}, "Ce 4f": {"electrons_per_atom": 1.2, "centre_eV": -0.31, "lower_mark_eV": -2.6, "upper_mark_eV": 0.0}, "Pu 6d": {"electrons_per_atom": 2.0, "centre_eV": null, "lower_mark_eV": null, "upper_mark_eV": -2.9}, "Pu 5f": {"electrons_per_atom": 5.3, "centre_eV": -1.22, "lower_mark_eV": -2.7, "upper_mark_eV": -0.6}, "S 3p": {"electrons_per_atom": 4.8, "centre_eV": -3.19, "lower_mark_eV": -4.2, "upper_mark_eV": -2.4}}, "shares_within_0.3_eV_of_the_valence_band_top_percent": {"Ce 4f": 98}, "shares_within_0.3_eV_of_the_conduction_band_bottom_percent": {"Pu 5f": 85, "S 3p": 6, "Ce 4f": 4, "Ce 5d": 3, "the rest": 2}, "shares_of_the_highest_filled_state_percent": {"Ce 4f": 99}, "shares_of_the_lowest_empty_state_percent": {"Pu 5f": 88, "Ce 5d": 5, "Ce 4f": 3, "S 3p": 3, "the rest": 2}}, "structure": {"cell": {"a": 8.307, "c": 19.788}, "sites": [["Na", "3a", 0, 0, 0], ["Na", "9e", 0.5, 0, 0], ["Ce", "9d", 0.5, 0, 0.5], ["Pu", "3b", 0, 0, 0.5], ["S", "6c", 0, 0, 0.2454], ["S", "18h", 0.1651, 0.8349, 0.5776]], "relaxed_in": "r²SCAN", "starting_structure": "a calculated one from the Alexandria database"}, "ground_state": {"method": "r²SCAN", "program": "our DFT code", "energy_above_hull_meV_per_atom": 0, "magnetic_order": "antiferromagnetic"}, "notes_on_the_results": {"notes": ["Part of Ce 5d lies far down, among the s bands, which pull its lower mark down to −12.7 eV, and can pull its centre too, which comes out at −4.48 eV, so neither is given as a value.", "Part of Pu 6d lies far down, among the s bands, which pull its lower mark down to −12.9 eV, and can pull its centre too, which comes out at −5.28 eV, so neither is given as a value.", "Energies are from the valence-band top, and states are counted down to −12 eV, or −17 for Ce 5d, Pu 6d and S 3p. A shell may have gaps between its marks, so its centre is a mean and needn't be a level. Weight in a distant band can pull a mark far out, and the centre too.", "The remaining notes are on the crystal's structure and ground state.", "The ground state's moments on plutonium are the spins alone, without the orbital moments that spin–orbit coupling brings. The real moments on plutonium, and their order, may be quite different, or they may vanish.", "The ground state's band edges weren't searched for again with spin–orbit coupling, so its gap with that may be too wide."]}, "run_times": {"this_property": ["Our DFT code, r²SCAN single point with density of states (32 atoms, 5×5×5 k-mesh, 8×8×8 k-mesh for the density of states, spin-polarised): 39 min on 16 vCPUs (Intel Xeon)."]}}